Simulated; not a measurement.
{"material": "monolayer WS₂ on Re(10-10)", "family": "contacts to monolayer semiconductors", "design": {"channel": "WS2", "contact": "Re", "face": "(10-10)"}, "system": "monolayer WS₂ on Re(10-10)", "channel": "WS₂", "contact": "Re", "contact_structure": "hcp", "contact_face": "(10-10)", "method": "One unstrained sheet on a slab of the contact, relaxed in r²SCAN+rVV10 by our DFT code, with 0.1 eV of Gaussian smearing, from a structure that the learned potential PET-MAD had chosen and relaxed. The free sheet's HSE06 band edges, with spin–orbit shifts from r²SCAN in VASP, are placed by the electrostatic potential at the sheet's innermost atoms. The values are the cells' weighted mean.", "check_against_measurements": {"summary": "Against published spectra of 18 monolayers on clean conductors (such as those of Bruix et al.), hole barriers were 0.20 eV off (root mean square, and 0.64 at worst), and the change from one channel to another 0.13 eV off, while three monolayer transistors' electron barriers (Xing et al. and Liu et al.) were 0.16 to 0.63 eV under the calculated ones. The change from one contact to another is much less sure: in those spectra it was 0.23 eV off, no better than predicting no change (0.20), and in devices, mostly of thicker flakes that were calculated as one sheet, it was 0.34 eV off against 0.42, a gain that rests on one laboratory's series, with only 5 of 14 large calculated changes measured at half their size or more. One more measured contact gave no result, as its relaxation didn't settle. A later comparison, with one spectrum each of MoSSe, WSSe, PtTe₂, phosphorene, arsenene and PbI₂ (such as that of Sakano et al.), was worse: their hole barriers were 0.38 eV off (0.73 for phosphorene), and a change of channel 0.41 eV, against 0.73 for predicting none. Beyond those, only the dichalcogenides of Mo and W, PtSe₂, InSe and GaSe were compared. The other properties, the metallic compounds and most of the other contacts weren't.", "properties": {"electron barrier": {"bar": "missed, with an error of 0.23 eV in a change of contact in spectra, against 0.20 for predicting no change, though it met the bar in devices and, over all the spectra, for a change of channel", "least_change_taken_as_resolved": "0.45 eV"}, "hole barrier": {"bar": "missed, with an error of 0.23 eV in a change of contact in spectra, against 0.20 for predicting no change, though it met the bar in devices and, over all the spectra, for a change of channel", "least_change_taken_as_resolved": "0.45 eV"}}, "failed": {"a barrier's change between two contacts, against spectra": "an error in a change of 0.23 eV, against a bar of 0.40 and 0.20 for predicting no change, though it beat that against devices"}}, "limits": "This is an ideal, clean and static contact to an undoped sheet, unlike a metal that is evaporated straight onto one. The free sheet's edges are moved rigidly, which leaves out the contact's screening of the gap and the mixing of their states. Barriers read from transistors can be far lower. Only pure Fe, Co and Ni have spin, and no charge density wave is looked for, though a contact's free top layer can relax into one. The sheet can shift one thin slab's work function by up to about 0.3 eV.", "caution": "Some of these results are doubtful; see the notes after them.", "definitions": "The electron barrier is the sheet's conduction edge less the Fermi level, and the hole barrier the Fermi level less its valence edge. The spacing is between the two facing planes of atoms. The work of separation parts the two without letting either relax.", "free_sheet": {"structure": "2H", "lattice_A": [3.17, 3.17], "ionisation_energy_eV": 5.89, "electron_affinity_eV": 3.823}, "values": {"electron_barrier_eV": 0.73, "hole_barrier_eV": 1.337, "work_function_of_slab_underside_eV": 4.802, "vacuum_level_change_on_adding_sheet_eV": -0.269, "rigid_work_of_separation_J_per_m2": 1.49, "spacing_between_outer_planes_A": 2.313}, "cells": [{"contact_thickness": "8 planes", "contact_strains": [-0.0024, -0.0034], "area_A2": 121.8, "weight": 0.5, "values": {"electron_barrier_eV": 0.735, "hole_barrier_eV": 1.331, "work_function_of_slab_underside_eV": 4.818, "vacuum_level_change_on_adding_sheet_eV": -0.28, "rigid_work_of_separation_J_per_m2": 1.504, "spacing_between_outer_planes_A": 2.311}, "largest_force_eV_per_A": 0.023, "structure_from_learned_potential": {"cell_A": [[0.0, 5.49, 0.0], [-22.187, 0.0, 0.0], [0.0, 0.0, 27.289]], "symbols": ["W", "S", "S", "W", "S", "S", "W", "S", "S", "W", "S", "S", "W", "S", "S", "W", "S", "S", "W", "S", "S", "W", "S", "S", "W", "S", "S", "W", "S", "S", "W", "S", "S", "W", "S", "S", "W", "S", "S", "W", "S", "S", "Re", "Re", "Re", "Re", "Re", "Re", "Re", "Re", "Re", "Re", "Re", "Re", "Re", "Re", "Re", "Re", "Re", "Re", "Re", "Re", "Re", "Re", "Re", "Re", "Re", "Re", "Re", "Re", "Re", "Re", "Re", "Re", "Re", "Re", "Re", "Re", "Re", "Re", "Re", "Re", "Re", "Re", "Re", "Re", "Re", "Re", "Re", "Re", "Re", "Re", "Re", "Re", "Re", "Re", "Re", "Re", "Re", "Re", "Re", "Re", "Re", "Re", "Re", "Re", "Re", "Re", "Re", "Re", "Re", "Re", "Re", "Re", "Re", "Re", "Re", "Re", "Re", "Re", "Re", "Re"], "positions_A": [[-24.991, 3.71, 18.698], [-25.002, 5.53, 20.288], [-25.06, 5.535, 17.151], [-26.592, 6.452, 18.743], [-26.592, 8.302, 20.265], [-26.595, 8.273, 17.121], [-21.842, 3.707, 18.739], [-21.84, 5.555, 20.267], [-21.863, 5.528, 17.124], [-23.441, 6.463, 18.708], [-23.43, 8.281, 20.288], [-23.365, 8.276, 17.132], [-18.68, 3.715, 18.718], [-18.671, 5.542, 20.278], [-18.62, 5.527, 17.117], [-20.243, 6.45, 18.694], [-20.25, 8.272, 20.288], [-20.284, 8.285, 17.167], [-15.498, 3.704, 18.691], [-15.497, 5.526, 20.286], [-15.493, 5.542, 17.168], [-17.079, 6.455, 18.726], [-17.081, 8.292, 20.269], [-17.124, 8.272, 17.119], [-12.312, 3.718, 18.716], [-12.322, 5.541, 20.28], [-12.379, 5.526, 17.117], [-13.912, 6.453, 18.728], [-13.911, 8.294, 20.268], [-13.873, 8.273, 17.119], [-9.153, 3.707, 18.741], [-9.156, 5.556, 20.267], [-9.138, 5.528, 17.123], [-10.753, 6.45, 18.695], [-10.744, 8.273, 20.288], [-10.705, 8.284, 17.166], [-6.006, 3.711, 18.699], [-5.995, 5.531, 20.288], [-5.936, 5.535, 17.149], [-7.555, 6.464, 18.706], [-7.565, 8.28, 20.289], [-7.635, 8.276, 17.133], [-17.684, 2.742, 14.806], [-13.372, 2.743, 14.804], [-8.84, 2.741, 14.82], [-4.43, 2.747, 14.784], [-0.032, 2.742, 14.82], [-17.806, -0.002, 14.816], [-13.254, -0.004, 14.816], [-8.909, -0.0, 14.792], [-4.436, -0.002, 14.816], [0.046, -0.001, 14.794], [-15.528, 4.145, 14.017], [-11.09, 4.107, 14.024], [-6.656, 4.13, 14.021], [-2.212, 4.132, 14.02], [-19.965, 4.107, 14.023], [-15.528, 1.36, 14.023], [-11.093, 1.396, 14.018], [-6.652, 1.372, 14.022], [-2.216, 1.37, 14.022], [-19.963, 1.398, 14.017], [-17.75, 4.117, 12.478], [-13.312, 4.117, 12.478], [-8.875, 4.117, 12.478], [-4.437, 4.117, 12.478], [0.0, 4.117, 12.478], [-17.75, 1.372, 12.478], [-13.312, 1.372, 12.478], [-8.875, 1.372, 12.478], [-4.437, 1.372, 12.478], [0.0, 1.372, 12.478], [-15.531, 5.49, 11.684], [-11.093, 5.49, 11.684], [-6.656, 5.49, 11.684], [-2.219, 5.49, 11.684], [-19.968, 5.49, 11.684], [-15.531, 2.745, 11.684], [-11.093, 2.745, 11.684], [-6.656, 2.745, 11.684], [-2.219, 2.745, 11.684], [-19.968, 2.745, 11.684], [-17.75, 5.49, 10.044], [-13.312, 5.49, 10.044], [-8.875, 5.49, 10.044], [-4.437, 5.49, 10.044], [0.0, 5.49, 10.044], [-17.75, 2.745, 10.044], [-13.312, 2.745, 10.044], [-8.875, 2.745, 10.044], [-4.437, 2.745, 10.044], [0.0, 2.745, 10.044], [-15.531, 1.372, 9.231], [-11.093, 1.372, 9.231], [-6.656, 1.372, 9.231], [-2.219, 1.372, 9.231], [-19.968, 1.372, 9.231], [-15.531, 4.117, 9.231], [-11.093, 4.117, 9.231], [-6.656, 4.117, 9.231], [-2.219, 4.117, 9.231], [-19.968, 4.117, 9.231], [-17.75, 1.372, 7.646], [-13.312, 1.372, 7.646], [-8.875, 1.372, 7.646], [-4.437, 1.372, 7.646], [0.0, 1.372, 7.646], [-17.75, 4.117, 7.646], [-13.312, 4.117, 7.646], [-8.875, 4.117, 7.646], [-4.437, 4.117, 7.646], [0.0, 4.117, 7.646], [-15.531, 2.745, 7.0], [-11.093, 2.745, 7.0], [-6.656, 2.745, 7.0], [-2.219, 2.745, 7.0], [-19.968, 2.745, 7.0], [-15.531, 5.49, 7.0], [-11.093, 5.49, 7.0], [-6.656, 5.49, 7.0], [-2.219, 5.49, 7.0], [-19.968, 5.49, 7.0]]}, "structure_after_dft": {"cell_A": [[0.0, 5.49, 0.0], [-22.187, 0.0, 0.0], [0.0, 0.0, 27.289]], "symbols": ["W", "S", "S", "W", "S", "S", "W", "S", "S", "W", "S", "S", "W", "S", "S", "W", "S", "S", "W", "S", "S", "W", "S", "S", "W", "S", "S", "W", "S", "S", "W", "S", "S", "W", "S", "S", "W", "S", "S", "W", "S", "S", "Re", "Re", "Re", "Re", "Re", "Re", "Re", "Re", "Re", "Re", "Re", "Re", "Re", "Re", "Re", "Re", "Re", "Re", "Re", "Re", "Re", "Re", "Re", "Re", "Re", "Re", "Re", "Re", "Re", "Re", "Re", "Re", "Re", "Re", "Re", "Re", "Re", "Re", "Re", "Re", "Re", "Re", "Re", "Re", "Re", "Re", "Re", "Re", "Re", "Re", "Re", "Re", "Re", "Re", "Re", "Re", "Re", "Re", "Re", "Re", "Re", "Re", "Re", "Re", "Re", "Re", "Re", "Re", "Re", "Re", "Re", "Re", "Re", "Re", "Re", "Re", "Re", "Re", "Re", "Re"], "positions_A": [[-24.993, 3.693, 18.669], [-25.012, 5.498, 20.254], [-25.054, 5.5, 17.074], [-26.589, 6.412, 18.704], [-26.593, 8.271, 20.226], [-26.59, 8.249, 17.107], [-21.822, 3.667, 18.73], [-21.855, 5.524, 20.254], [-21.839, 5.502, 17.13], [-23.45, 6.423, 18.686], [-23.437, 8.247, 20.25], [-23.359, 8.246, 17.097], [-18.695, 3.67, 18.742], [-18.679, 5.511, 20.288], [-18.62, 5.501, 17.148], [-20.247, 6.445, 18.71], [-20.265, 8.243, 20.307], [-20.263, 8.249, 17.132], [-15.497, 3.702, 18.732], [-15.495, 5.499, 20.332], [-15.496, 5.507, 17.163], [-17.058, 6.413, 18.759], [-17.086, 8.263, 20.292], [-17.106, 8.246, 17.159], [-12.297, 3.671, 18.732], [-12.312, 5.509, 20.281], [-12.378, 5.501, 17.14], [-13.934, 6.412, 18.757], [-13.903, 8.265, 20.287], [-13.894, 8.246, 17.156], [-9.17, 3.667, 18.723], [-9.14, 5.525, 20.246], [-9.156, 5.503, 17.124], [-10.748, 6.444, 18.701], [-10.728, 8.243, 20.296], [-10.724, 8.248, 17.119], [-6.004, 3.69, 18.665], [-5.986, 5.499, 20.247], [-5.934, 5.5, 17.07], [-7.546, 6.425, 18.677], [-7.559, 8.246, 20.245], [-7.635, 8.246, 17.088], [-17.637, 2.737, 14.808], [-13.42, 2.737, 14.802], [-8.815, 2.737, 14.845], [-4.43, 2.736, 14.754], [-0.072, 2.737, 14.841], [-17.862, -0.007, 14.825], [-13.205, -0.007, 14.828], [-8.939, -0.008, 14.769], [-4.444, -0.01, 14.858], [0.076, -0.008, 14.776], [-15.531, 4.154, 14.018], [-11.099, 4.122, 14.021], [-6.653, 4.136, 14.016], [-2.222, 4.138, 14.016], [-19.964, 4.12, 14.021], [-15.531, 1.371, 14.023], [-11.092, 1.403, 14.016], [-6.662, 1.384, 14.018], [-2.213, 1.383, 14.018], [-19.969, 1.405, 14.017], [-17.75, 4.117, 12.472], [-13.312, 4.117, 12.472], [-8.875, 4.117, 12.472], [-4.437, 4.117, 12.472], [0.0, 4.117, 12.472], [-17.75, 1.372, 12.472], [-13.312, 1.372, 12.472], [-8.875, 1.372, 12.472], [-4.437, 1.372, 12.472], [0.0, 1.372, 12.472], [-15.531, 5.49, 11.688], [-11.093, 5.49, 11.688], [-6.656, 5.49, 11.688], [-2.219, 5.49, 11.688], [-19.968, 5.49, 11.688], [-15.531, 2.745, 11.688], [-11.093, 2.745, 11.688], [-6.656, 2.745, 11.688], [-2.219, 2.745, 11.688], [-19.968, 2.745, 11.688], [-17.75, 5.49, 10.062], [-13.312, 5.49, 10.062], [-8.875, 5.49, 10.062], [-4.437, 5.49, 10.062], [0.0, 5.49, 10.062], [-17.75, 2.745, 10.062], [-13.312, 2.745, 10.062], [-8.875, 2.745, 10.062], [-4.437, 2.745, 10.062], [0.0, 2.745, 10.062], [-15.531, 1.372, 9.274], [-11.093, 1.372, 9.274], [-6.656, 1.372, 9.274], [-2.219, 1.372, 9.274], [-19.968, 1.372, 9.274], [-15.531, 4.117, 9.274], [-11.093, 4.117, 9.274], [-6.656, 4.117, 9.274], [-2.219, 4.117, 9.274], [-19.968, 4.117, 9.274], [-17.75, 1.372, 7.686], [-13.312, 1.372, 7.686], [-8.875, 1.372, 7.686], [-4.437, 1.372, 7.686], [0.0, 1.372, 7.686], [-17.75, 4.117, 7.686], [-13.312, 4.117, 7.686], [-8.875, 4.117, 7.686], [-4.437, 4.117, 7.686], [0.0, 4.117, 7.686], [-15.531, 2.745, 7.0], [-11.093, 2.745, 7.0], [-6.656, 2.745, 7.0], [-2.219, 2.745, 7.0], [-19.968, 2.745, 7.0], [-15.531, 5.49, 7.0], [-11.093, 5.49, 7.0], [-6.656, 5.49, 7.0], [-2.219, 5.49, 7.0], [-19.968, 5.49, 7.0]]}}, {"contact_thickness": "10 planes", "contact_strains": [-0.0024, -0.0034], "area_A2": 121.8, "weight": 0.5, "values": {"electron_barrier_eV": 0.724, "hole_barrier_eV": 1.343, "work_function_of_slab_underside_eV": 4.785, "vacuum_level_change_on_adding_sheet_eV": -0.257, "rigid_work_of_separation_J_per_m2": 1.476, "spacing_between_outer_planes_A": 2.314}, "largest_force_eV_per_A": 0.024, "structure_from_learned_potential": {"cell_A": [[0.0, 5.49, 0.0], [-22.187, 0.0, 0.0], [0.0, 0.0, 29.693]], "symbols": ["W", "S", "S", "W", "S", "S", "W", "S", "S", "W", "S", "S", "W", "S", "S", "W", "S", "S", "W", "S", "S", "W", "S", "S", "W", "S", "S", "W", "S", "S", "W", "S", "S", "W", "S", "S", "W", "S", "S", "W", "S", "S", "Re", "Re", "Re", "Re", "Re", "Re", "Re", "Re", "Re", "Re", "Re", "Re", "Re", "Re", "Re", "Re", "Re", "Re", "Re", "Re", "Re", "Re", "Re", "Re", "Re", "Re", "Re", "Re", "Re", "Re", "Re", "Re", "Re", "Re", "Re", "Re", "Re", "Re", "Re", "Re", "Re", "Re", "Re", "Re", "Re", "Re", "Re", "Re", "Re", "Re", "Re", "Re", "Re", "Re", "Re", "Re", "Re", "Re", "Re", "Re", "Re", "Re", "Re", "Re", "Re", "Re", "Re", "Re", "Re", "Re", "Re", "Re", "Re", "Re", "Re", "Re", "Re", "Re", "Re", "Re", "Re", "Re", "Re", "Re", "Re", "Re", "Re", "Re", "Re", "Re", "Re", "Re", "Re", "Re", "Re", "Re", "Re", "Re", "Re", "Re"], "positions_A": [[-24.991, 3.71, 21.102], [-25.001, 5.53, 22.692], [-25.06, 5.535, 19.556], [-26.592, 6.452, 21.147], [-26.592, 8.303, 22.67], [-26.594, 8.273, 19.525], [-21.841, 3.708, 21.145], [-21.84, 5.555, 22.672], [-21.862, 5.528, 19.528], [-23.441, 6.463, 21.113], [-23.43, 8.281, 22.692], [-23.364, 8.276, 19.536], [-18.68, 3.716, 21.123], [-18.671, 5.542, 22.683], [-18.619, 5.527, 19.522], [-20.243, 6.45, 21.099], [-20.25, 8.272, 22.693], [-20.283, 8.285, 19.573], [-15.498, 3.704, 21.096], [-15.496, 5.527, 22.691], [-15.492, 5.542, 19.575], [-17.079, 6.455, 21.131], [-17.081, 8.292, 22.675], [-17.124, 8.272, 19.524], [-12.312, 3.718, 21.121], [-12.321, 5.541, 22.685], [-12.379, 5.527, 19.522], [-13.912, 6.453, 21.134], [-13.911, 8.294, 22.674], [-13.873, 8.273, 19.524], [-9.153, 3.707, 21.146], [-9.155, 5.556, 22.671], [-9.139, 5.528, 19.527], [-10.753, 6.45, 21.1], [-10.744, 8.273, 22.693], [-10.705, 8.285, 19.571], [-6.006, 3.711, 21.103], [-5.995, 5.531, 22.692], [-5.935, 5.535, 19.554], [-7.555, 6.464, 21.11], [-7.565, 8.28, 22.693], [-7.635, 8.276, 19.537], [-17.682, 2.742, 17.21], [-13.373, 2.743, 17.209], [-8.839, 2.741, 17.224], [-4.429, 2.746, 17.188], [-0.033, 2.742, 17.224], [-17.808, -0.002, 17.22], [-13.252, -0.003, 17.22], [-8.91, -0.0, 17.195], [-4.436, -0.002, 17.22], [0.048, -0.001, 17.198], [-15.528, 4.146, 16.418], [-11.09, 4.106, 16.426], [-6.655, 4.13, 16.423], [-2.212, 4.132, 16.422], [-19.964, 4.106, 16.425], [-15.528, 1.359, 16.425], [-11.093, 1.397, 16.42], [-6.652, 1.371, 16.424], [-2.215, 1.369, 16.424], [-19.963, 1.398, 16.419], [-17.75, 4.117, 14.883], [-13.312, 4.117, 14.883], [-8.875, 4.117, 14.883], [-4.437, 4.117, 14.883], [0.0, 4.117, 14.883], [-17.75, 1.372, 14.883], [-13.312, 1.372, 14.883], [-8.875, 1.372, 14.883], [-4.437, 1.372, 14.883], [0.0, 1.372, 14.883], [-15.531, 5.49, 14.077], [-11.093, 5.49, 14.077], [-6.656, 5.49, 14.077], [-2.219, 5.49, 14.077], [-19.968, 5.49, 14.077], [-15.531, 2.745, 14.077], [-11.093, 2.745, 14.077], [-6.656, 2.745, 14.077], [-2.219, 2.745, 14.077], [-19.968, 2.745, 14.077], [-17.75, 5.49, 12.454], [-13.312, 5.49, 12.454], [-8.875, 5.49, 12.454], [-4.437, 5.49, 12.454], [0.0, 5.49, 12.454], [-17.75, 2.745, 12.454], [-13.312, 2.745, 12.454], [-8.875, 2.745, 12.454], [-4.437, 2.745, 12.454], [0.0, 2.745, 12.454], [-15.531, 1.372, 11.669], [-11.093, 1.372, 11.669], [-6.656, 1.372, 11.669], [-2.219, 1.372, 11.669], [-19.968, 1.372, 11.669], [-15.531, 4.117, 11.669], [-11.093, 4.117, 11.669], [-6.656, 4.117, 11.669], [-2.219, 4.117, 11.669], [-19.968, 4.117, 11.669], [-17.75, 1.372, 10.048], [-13.312, 1.372, 10.048], [-8.875, 1.372, 10.048], [-4.437, 1.372, 10.048], [0.0, 1.372, 10.048], [-17.75, 4.117, 10.048], [-13.312, 4.117, 10.048], [-8.875, 4.117, 10.048], [-4.437, 4.117, 10.048], [0.0, 4.117, 10.048], [-15.531, 2.745, 9.233], [-11.093, 2.745, 9.233], [-6.656, 2.745, 9.233], [-2.219, 2.745, 9.233], [-19.968, 2.745, 9.233], [-15.531, 5.49, 9.233], [-11.093, 5.49, 9.233], [-6.656, 5.49, 9.233], [-2.219, 5.49, 9.233], [-19.968, 5.49, 9.233], [-17.75, 2.745, 7.646], [-13.312, 2.745, 7.646], [-8.875, 2.745, 7.646], [-4.437, 2.745, 7.646], [0.0, 2.745, 7.646], [-17.75, 5.49, 7.646], [-13.312, 5.49, 7.646], [-8.875, 5.49, 7.646], [-4.437, 5.49, 7.646], [0.0, 5.49, 7.646], [-15.531, 4.117, 7.0], [-11.093, 4.117, 7.0], [-6.656, 4.117, 7.0], [-2.219, 4.117, 7.0], [-19.968, 4.117, 7.0], [-15.531, 1.372, 7.0], [-11.093, 1.372, 7.0], [-6.656, 1.372, 7.0], [-2.219, 1.372, 7.0], [-19.968, 1.372, 7.0]]}, "structure_after_dft": {"cell_A": [[0.0, 5.49, 0.0], [-22.187, 0.0, 0.0], [0.0, 0.0, 29.693]], "symbols": ["W", "S", "S", "W", "S", "S", "W", "S", "S", "W", "S", "S", "W", "S", "S", "W", "S", "S", "W", "S", "S", "W", "S", "S", "W", "S", "S", "W", "S", "S", "W", "S", "S", "W", "S", "S", "W", "S", "S", "W", "S", "S", "Re", "Re", "Re", "Re", "Re", "Re", "Re", "Re", "Re", "Re", "Re", "Re", "Re", "Re", "Re", "Re", "Re", "Re", "Re", "Re", "Re", "Re", "Re", "Re", "Re", "Re", "Re", "Re", "Re", "Re", "Re", "Re", "Re", "Re", "Re", "Re", "Re", "Re", "Re", "Re", "Re", "Re", "Re", "Re", "Re", "Re", "Re", "Re", "Re", "Re", "Re", "Re", "Re", "Re", "Re", "Re", "Re", "Re", "Re", "Re", "Re", "Re", "Re", "Re", "Re", "Re", "Re", "Re", "Re", "Re", "Re", "Re", "Re", "Re", "Re", "Re", "Re", "Re", "Re", "Re", "Re", "Re", "Re", "Re", "Re", "Re", "Re", "Re", "Re", "Re", "Re", "Re", "Re", "Re", "Re", "Re", "Re", "Re", "Re", "Re"], "positions_A": [[-24.992, 3.703, 21.063], [-25.012, 5.511, 22.647], [-25.053, 5.513, 19.469], [-26.589, 6.425, 21.097], [-26.592, 8.284, 22.62], [-26.59, 8.261, 19.501], [-21.822, 3.681, 21.124], [-21.854, 5.537, 22.649], [-21.838, 5.515, 19.524], [-23.448, 6.435, 21.08], [-23.436, 8.259, 22.644], [-23.358, 8.259, 19.49], [-18.693, 3.684, 21.136], [-18.678, 5.524, 22.682], [-18.62, 5.514, 19.54], [-20.246, 6.454, 21.103], [-20.264, 8.256, 22.699], [-20.262, 8.262, 19.529], [-15.497, 3.711, 21.124], [-15.495, 5.512, 22.723], [-15.496, 5.52, 19.558], [-17.06, 6.428, 21.152], [-17.086, 8.277, 22.686], [-17.106, 8.259, 19.55], [-12.299, 3.685, 21.125], [-12.313, 5.522, 22.675], [-12.379, 5.514, 19.532], [-13.932, 6.427, 21.15], [-13.903, 8.278, 22.682], [-13.893, 8.259, 19.547], [-9.169, 3.68, 21.117], [-9.14, 5.538, 22.64], [-9.157, 5.515, 19.517], [-10.749, 6.453, 21.094], [-10.728, 8.256, 22.688], [-10.725, 8.261, 19.516], [-6.004, 3.701, 21.059], [-5.985, 5.511, 22.641], [-5.935, 5.512, 19.464], [-7.547, 6.437, 21.071], [-7.56, 8.258, 22.639], [-7.636, 8.259, 19.481], [-17.647, 2.736, 17.199], [-13.411, 2.736, 17.193], [-8.817, 2.736, 17.234], [-4.43, 2.737, 17.146], [-0.069, 2.736, 17.23], [-17.853, -0.009, 17.214], [-13.213, -0.009, 17.217], [-8.934, -0.008, 17.162], [-4.444, -0.01, 17.246], [0.07, -0.008, 17.169], [-15.531, 4.156, 16.414], [-11.097, 4.122, 16.417], [-6.653, 4.137, 16.411], [-2.221, 4.14, 16.411], [-19.965, 4.121, 16.418], [-15.531, 1.373, 16.419], [-11.092, 1.405, 16.412], [-6.66, 1.384, 16.413], [-2.214, 1.382, 16.414], [-19.97, 1.408, 16.412], [-17.75, 4.117, 14.872], [-13.312, 4.117, 14.872], [-8.875, 4.117, 14.872], [-4.437, 4.117, 14.872], [0.0, 4.117, 14.872], [-17.75, 1.372, 14.872], [-13.312, 1.372, 14.872], [-8.875, 1.372, 14.872], [-4.437, 1.372, 14.872], [0.0, 1.372, 14.872], [-15.531, 5.49, 14.081], [-11.093, 5.49, 14.081], [-6.656, 5.49, 14.081], [-2.219, 5.49, 14.081], [-19.968, 5.49, 14.081], [-15.531, 2.745, 14.081], [-11.093, 2.745, 14.081], [-6.656, 2.745, 14.081], [-2.219, 2.745, 14.081], [-19.968, 2.745, 14.081], [-17.75, 5.49, 12.477], [-13.312, 5.49, 12.477], [-8.875, 5.49, 12.477], [-4.437, 5.49, 12.477], [0.0, 5.49, 12.477], [-17.75, 2.745, 12.477], [-13.312, 2.745, 12.477], [-8.875, 2.745, 12.477], [-4.437, 2.745, 12.477], [0.0, 2.745, 12.477], [-15.531, 1.372, 11.683], [-11.093, 1.372, 11.683], [-6.656, 1.372, 11.683], [-2.219, 1.372, 11.683], [-19.968, 1.372, 11.683], [-15.531, 4.117, 11.683], [-11.093, 4.117, 11.683], [-6.656, 4.117, 11.683], [-2.219, 4.117, 11.683], [-19.968, 4.117, 11.683], [-17.75, 1.372, 10.071], [-13.312, 1.372, 10.071], [-8.875, 1.372, 10.071], [-4.437, 1.372, 10.071], [0.0, 1.372, 10.071], [-17.75, 4.117, 10.071], [-13.312, 4.117, 10.071], [-8.875, 4.117, 10.071], [-4.437, 4.117, 10.071], [0.0, 4.117, 10.071], [-15.531, 2.745, 9.278], [-11.093, 2.745, 9.278], [-6.656, 2.745, 9.278], [-2.219, 2.745, 9.278], [-19.968, 2.745, 9.278], [-15.531, 5.49, 9.278], [-11.093, 5.49, 9.278], [-6.656, 5.49, 9.278], [-2.219, 5.49, 9.278], [-19.968, 5.49, 9.278], [-17.75, 2.745, 7.701], [-13.312, 2.745, 7.701], [-8.875, 2.745, 7.701], [-4.437, 2.745, 7.701], [0.0, 2.745, 7.701], [-17.75, 5.49, 7.701], [-13.312, 5.49, 7.701], [-8.875, 5.49, 7.701], [-4.437, 5.49, 7.701], [0.0, 5.49, 7.701], [-15.531, 4.117, 7.013], [-11.093, 4.117, 7.013], [-6.656, 4.117, 7.013], [-2.219, 4.117, 7.013], [-19.968, 4.117, 7.013], [-15.531, 1.372, 7.013], [-11.093, 1.372, 7.013], [-6.656, 1.372, 7.013], [-2.219, 1.372, 7.013], [-19.968, 1.372, 7.013]]}}], "notes_on_the_results": {"notes": ["the sheet is chemically bound, by over 1 J/m², so mixed states may lie in its gap, and the barriers only say where the free sheet's edges would lie"]}, "run_times": ["starting structure from the learned potential PET-MAD, 2 runs (122 to 142 atoms): 55 to 76 s each on 16 vCPUs (AMD EPYC, Intel Xeon).", "r²SCAN+rVV10 relaxation in our DFT code, 2 runs (122 to 142 atoms): 828 to 1,021 s each on 60 vCPUs (AMD EPYC).", "r²SCAN+rVV10 single point in our DFT code, 2 runs (122 to 142 atoms): 359 to 448 s each on 60 vCPUs (Intel Xeon).", "r²SCAN+rVV10 single points on the whole and its two parts in our DFT code, 2 runs (122 to 142 atoms): 397 to 661 s each on 60 vCPUs (AMD EPYC, Intel Xeon)."]}